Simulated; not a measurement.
{"formula": "Sc3Au2Al4", "space_group": "C2/m", "property": "Mössbauer parameters", "of": {"nucleus": "197Au"}, "method": {"name": "r²SCAN", "program": "dft", "known_error": "Those of linear gold(I) were 11 to 38% too small, and those of square-planar gold(III) up to 1.9 mm/s off, most of all where the measured one is near zero."}, "notes": ["Spin–orbit coupling is left out, which can move the gradients at and beside Au. In our tests it moved some heavy elements' by next to nothing, and Bi's in Bi₂Se₃ by over half.", "The line was fitted to shifts from −1.47 to +2.45 mm/s, so one outside that range may be further off."], "values": {"sites": {"Au": {"isomer_shift_mm_per_s": null, "quadrupole_splitting_mm_per_s": 2.98, "Vzz_1e21_V_per_m2": 27.8, "asymmetry": 0.27, "Vzz_axis": "at 88° to its shortest bond (to Al)"}}}, "structure": {"cell": {"a": 10.07, "b": 4.449, "c": 8.309, "beta": 116.94}, "sites": [["Sc", "2a", 0, 0, 0], ["Sc", "4i", 0.3334, 0, 0.3344], ["Au", "4i", 0.3906, 0, 0.7227], ["Al", "4i", 0.0446, 0, 0.3757], ["Al", "4i", 0.269, 0, 0.9325]], "relaxed_in": "r²SCAN", "starting_structure": "a calculated one from the Alexandria database"}, "ground_state": {"method": "r²SCAN", "program": "dft", "energy_above_hull_meV_per_atom": 46, "magnetic_order": "none"}, "notes_on_the_results": {"notes": ["The parameters are for atoms at rest. Velocities are for the γ ray of 77.3 keV. The splitting has the sign of eQVzz, for the ground level's tabulated quadrupole moment Q of +547 mb (Stone, IAEA, INDC(NDS)-0833, 2021).", "At Au the isomer shift comes out as +4.74 mm/s.", "By Löwdin's projections in the DFT code, Au's d orbitals hold 9.56 electrons, and dxy + dx²−y² − (dxz + dyz)/2 − dz² is −0.08, with z along the axis of Vzz. These counts move charge from anions to cations, so they compare only between sites with like neighbours, and to about 0.03 electron. A positive imbalance makes Vzz more positive, but uneven p orbitals, which aren't counted, often outweigh it.", "The isomer shift is against a source in Pt, from the density at the nucleus by a straight line that is fitted to the measured shifts of 12 sites. It misses those by nearly a fifth of their range, so the shift isn't given as a value."]}, "run_times": {"this_property": ["r²SCAN single point with electric field gradients (9 atoms, 2,592 k-points): 89 s on 16 vCPUs (Intel Xeon).", "r²SCAN single point with electric field gradients on a coarser k-mesh as a check (9 atoms, 1,176 k-points): 1.7 min on 4 vCPUs (Intel Xeon).", "r²SCAN single point (9 atoms, 576 k-points): 13 s on 16 vCPUs (AMD EPYC).", "Together these used 34 vCPU-minutes."]}}